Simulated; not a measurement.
{"subject": "A step of wet etching: the Si–N bond of SiF₂–NH in the ring SiF₂NH(SiH₂NH), attacked in water by OH⁻, with 3 further water molecules", "context": "The cluster is a free molecule that stands for one site of silicon nitride, with no lattice to hold it. The etchant is met in TMAH, KOH and ammonia baths. Clusters and etchants are crossed systematically, so this needn't be a workable etch, and one step's rate isn't a film's etch rate.", "cluster_smiles": "F[Si:1]1(F)N[SiH2][NH:2]1", "etchant_smiles": "[OH-:3]", "numbered_atoms": "1 is the centre, 2 leaves it, and 3 or an atom like it attacks. Protons on N, O, S and halogens are free to move, so the names are of the starting forms.", "total_charge": -1, "method": {"search": "A learned potential (OrbMol-v2), with a correction for the solvent that we fitted to DFT, searched at random for the complexes, intermediates and saddles, with protons passing directly or by way of the other molecules. It kept only paths on which the named etchant breaks the named bond, though a water may bind the centre too, and which leave the cluster's other bonds whole. So an attack by another of the molecules, on another bond or on a capping group may be faster. Most of that search ran on a quicker network that we taught to copy the potential, which then refined the lowest. All structures are closed shells, so no path by way of radicals, or of the solid's own electrons and holes, was searched.", "structures_and_vibrations": "B3LYP-D4 in PySCF, in a C-PCM continuum of water with SMD's radii (but at least 2 Å for metals), then converged the lowest candidates, followed each saddle downhill to both its ends by relaxations in short steps, and gave the vibrations, by differences of its forces. Its basis is def2-SVP on H to F, and def2-TZVP on heavier atoms without the main groups' f functions, with diffuse functions on N, chalcogens and halogens. Every structure, vibration and energy here is from DFT or beyond. ", "energies": "Final energies are single points by PySCF, in the def2-TZVPD basis with density fitting, in SMD's continuum of water at 25 °C, with SMD18's radii for Br and I and at least 2 Å for each metal. Elements past Kr have def2's scalar-relativistic core potentials, and there is no other relativity, no spin–orbit coupling and no counterpoise correction. The second continuum is C-PCM, with 1.2 times the van der Waals radii (1.32 Å for H, and at least 2.4 Å for metals) and no surface tensions. The values in a vacuum are on the same structures. There most ions with two or more negative charges don't bind their last electrons, which only the basis holds in. CCSD(T) is a composite estimate of its basis limit in a vacuum, with ωB97M-V's solvation energy added: Hartree–Fock in quadruple zeta, MP2's correlation extrapolated from triple and quadruple zeta (both by PySCF), and Psi4's DLPNO-CCSD(T) less its local MP2 in triple zeta, with its normal cut-offs, but for a tight one on pairs and looser ones on triples. The bases are jun-cc-pV(n+d)Z for H, B to F and Al to Cl, cc-pwCVnZ for the d block, and aug-cc-pwCVnZ less its highest diffuse shell for the heavier p block, with core potentials from Cu on. The d block's outer cores and the heavier p block's d shells are correlated, and other cores are frozen. On 14 small reactions of ours, the local approximation was 0.014 eV (0.6% of their mean size) from canonical CCSD(T) on average, and at most 0.04 eV (3%), and bound every complex a little too weakly.", "charges_and_bond_orders": "Charges, Wiberg's bond orders (both in intrinsic atomic orbitals) and frontier levels are ωB97M-V's in SMD. Atoms are numbered by their lines in that point's own structure, and angles are in degrees.", "free_energies": "A free energy adds to each method's energy the zero-point and thermal terms of a rigid rotor and harmonic oscillator, with Grimme's free-rotor entropy for soft modes, at 1 mol/L. Each state is the lowest arrangement that was found for it, with no symmetry number or entropy of conformers, so values are for one bond. Changes of conformer and of hydrogen bonds, the moves of protons away from an intermediate's centre or within the reactants' and products' complexes, and a metal's uptake of water are all taken to be fast.", "barriers_and_rates": "The barrier is the largest rise in free energy along the path, from the separate reactants, their complex, or any intermediate that is reached before that rise's top. B3LYP-D4, with estimated thermal terms, judges which minima off the path are so reached. But where such a minimum seemed deep enough to raise the barrier, and its way in lay within about 30 kJ/mol of that top, ωB97M-V at 25 °C settles it for all methods. Every method's barrier is along the path that is lowest by ωB97M-V, which needn't be its own lowest. Rates are Eyring's, with no tunnelling or recrossing. The continuum is that of pure water at 25 °C at every temperature, which is a rough stand-in for a hot or concentrated bath, and its own entropy is counted in the energy. Bringing molecules together costs a gas's entropy here, so a barrier from the separate reactants probably grows too fast with temperature, by roughly 15 kJ/mol in 100 K, and these rates give no reliable activation energy."}, "known_errors": "These calculations missed their check against measurements, in every method. On 31 measured rates of molecules in water, ωB97M-V's barriers are 13 kJ/mol (17%) off on average, which is over a hundredfold in rate. It orders 49 of 53 clearly different pairs of molecules' rates rightly, but its differences are about as far off as the measured ones are large. Against 19 etch rates of Si, Ge and their compounds, each taken as one site's barrier, it's 27 kJ/mol (30%) off, and orders only 16 of 21 clear pairs rightly, so it doesn't predict selectivities. Its 22 activation energies are 30 kJ/mol (51%) too low on average. No molecule tested an oxidation, fluoride's attack on Si, or any bond of Si or Ge but Si–O, and nothing tested HfO₂, ZrO₂, a low-k film or any III–V compound but AlN. For Si–N bonds, ωB97M-V's barriers are 38 kJ/mol (40%) too low on average against six etch rates of silicon nitride, and they wrongly make it faster than silica in dilute HF. Water's own path also runs in such a bath, so a barrier above water's doesn't mean that this etchant slows the step. In our own tests, three new searches in place of the one, with an earlier and less thorough way of following them up, moved 102 barriers by 4 kJ/mol (6%) on average, 13 of them by over 10, and by at most 26. Converging and vibrating the structures again in a triple-zeta basis on every atom moved 21 smaller cases' barriers by 1.2 kJ/mol (1.4%) on average, and by at most 4. The forces leave out the grid's response. Adding it, on a finer grid, moved 34 structures' free energies by 0.3 kJ/mol on average (0.4% of a typical barrier), and by at most 3.", "separate_reactants": {"about": "The zero of every level is the cluster alone at 1 mol/L, and the etchant together with its waters at 1 mol/L, each in the continuum.", "cluster": {"centre": "Si2", "centre's_charge": 1.96, "centre's_neighbours": [{"atoms": "Si2–N6", "group": "NH(Si), which leaves", "length_ang": 1.693, "bond_order": 0.81, "charge": -1.22, "hydrogen_bonds_accepted": 0}, {"atoms": "Si2–F1", "group": "F", "length_ang": 1.607, "bond_order": 0.64, "charge": -0.57, "hydrogen_bonds_accepted": 0, "angle_from_the_leaving_atom": 117}, {"atoms": "Si2–F3", "group": "F", "length_ang": 1.607, "bond_order": 0.64, "charge": -0.57, "hydrogen_bonds_accepted": 0, "angle_from_the_leaving_atom": 117}, {"atoms": "Si2–N4", "group": "NH(Si)", "length_ang": 1.693, "bond_order": 0.81, "charge": -1.22, "hydrogen_bonds_accepted": 0, "angle_from_the_leaving_atom": 89}], "highest_filled_eV": -9.941, "lowest_empty_eV": 0.866}, "etchant_with_its_waters": {"molecules": "OH⁻ + 3 H₂O", "highest_filled_eV": -9.85}}, "mechanism": "associative: the centre takes a new group, and the bond breaks afterwards", "lowest_path_found": [{"point": "the reactants' complex", "molecules": "Si₂H₄N₂F₂ + OH⁻ + 3 H₂O", "free_energy_at_25_C_kJ_per_mol": {"ωB97M-V": 36.6, "PBE0-D3(BJ)": 35.6, "r²SCAN-D4": 32.6, "LC-ωPBE-D3(BJ)": 40.1, "CCSD(T)": 38.3, "ωB97M-V in C-PCM": 37.9}, "energy_without_thermal_terms_by_ωB97M-V_kJ_per_mol": -24.9, "centre": "Si2", "centre's_charge": 1.94, "centre's_neighbours": [{"atoms": "Si2–N6", "group": "NH(Si), which leaves", "length_ang": 1.696, "bond_order": 0.81, "charge": -1.21, "hydrogen_bonds_accepted": 0}, {"atoms": "Si2–F1", "group": "F", "length_ang": 1.605, "bond_order": 0.64, "charge": -0.57, "hydrogen_bonds_accepted": 0, "angle_from_the_leaving_atom": 116}, {"atoms": "Si2–F3", "group": "F", "length_ang": 1.606, "bond_order": 0.64, "charge": -0.57, "hydrogen_bonds_accepted": 0, "angle_from_the_leaving_atom": 117}, {"atoms": "Si2–N4", "group": "NH(Si)", "length_ang": 1.698, "bond_order": 0.8, "charge": -1.22, "hydrogen_bonds_accepted": 1, "angle_from_the_leaving_atom": 90}]}, {"point": "saddle 1", "what": "Between the two ends of its descents, Si2–O7 forms and H15 moves from O7 to O9.", "unstable_mode_per_cm": "51i", "that_mode_mostly_changes": ["Si2–O7"], "free_energy_at_25_C_kJ_per_mol": {"ωB97M-V": 36.7, "PBE0-D3(BJ)": 38.7, "r²SCAN-D4": 33.3, "LC-ωPBE-D3(BJ)": 42.8, "CCSD(T)": 39.3, "ωB97M-V in C-PCM": 36.5}, "energy_without_thermal_terms_by_ωB97M-V_kJ_per_mol": -26.5, "centre": "Si2", "centre's_charge": 1.93, "centre's_neighbours": [{"atoms": "Si2–N6", "group": "NH(Si), which leaves", "length_ang": 1.704, "bond_order": 0.8, "charge": -1.21, "hydrogen_bonds_accepted": 0}, {"atoms": "Si2–F1", "group": "F", "length_ang": 1.606, "bond_order": 0.64, "charge": -0.57, "hydrogen_bonds_accepted": 0, "angle_from_the_leaving_atom": 114}, {"atoms": "Si2–F3", "group": "F", "length_ang": 1.606, "bond_order": 0.64, "charge": -0.57, "hydrogen_bonds_accepted": 0, "angle_from_the_leaving_atom": 114}, {"atoms": "Si2–N4", "group": "NH(Si)", "length_ang": 1.699, "bond_order": 0.81, "charge": -1.21, "hydrogen_bonds_accepted": 1, "angle_from_the_leaving_atom": 89}, {"atoms": "Si2–O7", "group": "OH₂", "length_ang": 3.086, "bond_order": 0.05, "charge": -0.85, "hydrogen_bonds_accepted": 0, "angle_from_the_leaving_atom": 169}]}, {"point": "intermediate 1", "what": "an adduct", "molecules": "Si₂H₅N₂OF₂⁻ + 3 H₂O", "free_energy_at_25_C_kJ_per_mol": {"ωB97M-V": -52.9, "PBE0-D3(BJ)": -51.2, "r²SCAN-D4": -56.0, "LC-ωPBE-D3(BJ)": -49.9, "CCSD(T)": -52.6, "ωB97M-V in C-PCM": -56.5}, "energy_without_thermal_terms_by_ωB97M-V_kJ_per_mol": -131.1, "centre": "Si2", "centre's_charge": 1.87, "centre's_neighbours": [{"atoms": "Si2–N6", "group": "NH(Si), which leaves", "length_ang": 1.9, "bond_order": 0.54, "charge": -1.18, "hydrogen_bonds_accepted": 1}, {"atoms": "Si2–F1", "group": "F", "length_ang": 1.664, "bond_order": 0.56, "charge": -0.62, "hydrogen_bonds_accepted": 0, "angle_from_the_leaving_atom": 92}, {"atoms": "Si2–F3", "group": "F", "length_ang": 1.711, "bond_order": 0.5, "charge": -0.66, "hydrogen_bonds_accepted": 0, "angle_from_the_leaving_atom": 172}, {"atoms": "Si2–N4", "group": "NH(Si)", "length_ang": 1.766, "bond_order": 0.7, "charge": -1.19, "hydrogen_bonds_accepted": 1, "angle_from_the_leaving_atom": 81}, {"atoms": "Si2–O7", "group": "OH", "length_ang": 1.676, "bond_order": 0.7, "charge": -0.93, "hydrogen_bonds_accepted": 0, "angle_from_the_leaving_atom": 97}]}, {"point": "saddle 2", "what": "Between the two ends of its descents, Si2–N6 breaks, H19 moves from O9 to O10 and H21 moves from O10 to N6.", "unstable_mode_per_cm": "1050i", "that_mode_mostly_changes": ["N6–H21", "O10–H21"], "free_energy_at_25_C_kJ_per_mol": {"ωB97M-V": -46.2, "PBE0-D3(BJ)": -49.1, "r²SCAN-D4": -57.8, "LC-ωPBE-D3(BJ)": -45.4, "CCSD(T)": -43.9, "ωB97M-V in C-PCM": -53.0}, "energy_without_thermal_terms_by_ωB97M-V_kJ_per_mol": -115.3, "centre": "Si2", "centre's_charge": 1.89, "centre's_neighbours": [{"atoms": "Si2–N6", "group": "NH(Si), which leaves", "length_ang": 1.972, "bond_order": 0.46, "charge": -1.1, "hydrogen_bonds_accepted": 1}, {"atoms": "Si2–F1", "group": "F", "length_ang": 1.697, "bond_order": 0.51, "charge": -0.65, "hydrogen_bonds_accepted": 0, "angle_from_the_leaving_atom": 174}, {"atoms": "Si2–F3", "group": "F", "length_ang": 1.653, "bond_order": 0.57, "charge": -0.61, "hydrogen_bonds_accepted": 0, "angle_from_the_leaving_atom": 91}, {"atoms": "Si2–N4", "group": "NH(Si)", "length_ang": 1.743, "bond_order": 0.75, "charge": -1.2, "hydrogen_bonds_accepted": 0, "angle_from_the_leaving_atom": 81}, {"atoms": "Si2–O9", "group": "OH", "length_ang": 1.673, "bond_order": 0.7, "charge": -0.92, "hydrogen_bonds_accepted": 1, "angle_from_the_leaving_atom": 94}], "other_changing_bonds": [{"atoms": "N6–H21", "length_ang": 1.294, "bond_order": 0.43}, {"atoms": "O10–H21", "length_ang": 1.215, "bond_order": 0.43}]}, {"point": "the products' complex", "molecules": "Si₂H₇N₂O₂F₂⁻ + 2 H₂O", "free_energy_at_25_C_kJ_per_mol": {"ωB97M-V": -157.9, "PBE0-D3(BJ)": -144.4, "r²SCAN-D4": -157.8, "LC-ωPBE-D3(BJ)": -151.9, "CCSD(T)": -154.1, "ωB97M-V in C-PCM": -158.2}, "energy_without_thermal_terms_by_ωB97M-V_kJ_per_mol": -240.7, "centre": "Si2", "centre's_charge": 1.9, "centre's_neighbours": [{"atoms": "Si2–N6", "group": "NH₂(Si), which leaves", "length_ang": 3.8, "bond_order": 0, "charge": -1.02, "hydrogen_bonds_accepted": 1}, {"atoms": "Si2–F1", "group": "F", "length_ang": 1.745, "bond_order": 0.44, "charge": -0.66, "hydrogen_bonds_accepted": 0}, {"atoms": "Si2–F3", "group": "F", "length_ang": 1.722, "bond_order": 0.48, "charge": -0.67, "hydrogen_bonds_accepted": 0}, {"atoms": "Si2–N4", "group": "NH(Si)", "length_ang": 1.735, "bond_order": 0.73, "charge": -1.2, "hydrogen_bonds_accepted": 0}, {"atoms": "Si2–O9", "group": "OH", "length_ang": 1.683, "bond_order": 0.7, "charge": -0.93, "hydrogen_bonds_accepted": 0}, {"atoms": "Si2–O10", "group": "OH", "length_ang": 1.697, "bond_order": 0.65, "charge": -0.9, "hydrogen_bonds_accepted": 1}]}], "barrier": {"at_25_C_kJ_per_mol": {"ωB97M-V": 36.7, "PBE0-D3(BJ)": 38.7, "r²SCAN-D4": 33.3, "LC-ωPBE-D3(BJ)": 42.8, "CCSD(T)": 39.3, "ωB97M-V in C-PCM": 37.9}, "range_over_the_methods_kJ_per_mol": 9.5, "that_range_as_percent_of_ωB97M-V's_barrier": 26, "by_ωB97M-V_it_runs": "from the separate reactants to saddle 1", "its_parts_by_ωB97M-V_kJ_per_mol": {"energy_in_a_vacuum": -59.6, "the_continuum": 33.1, "zero_point_energy": 8.8, "thermal_enthalpy": -1.2, "minus_T_times_entropy": 55.7}, "the_same_rise_by_the_structures'_B3LYP-D4_kJ_per_mol": 36.3}, "rates": [{"celsius": 25, "barrier_by_ωB97M-V_kJ_per_mol": 36.7, "log10_of_the_rate_per_second_with_1_mol_per_L_of_etchant": {"ωB97M-V": 6.4, "PBE0-D3(BJ)": 6.0, "r²SCAN-D4": 7.0, "LC-ωPBE-D3(BJ)": 5.3, "CCSD(T)": 5.9, "ωB97M-V in C-PCM": 6.2}, "log10_of_the_dilute_rate_constant_from_the_separate_reactants_by_ωB97M-V_L_per_mol_s": 6.4}, {"celsius": 80, "barrier_by_ωB97M-V_kJ_per_mol": 47.0, "log10_of_the_rate_per_second_with_1_mol_per_L_of_etchant": {"ωB97M-V": 5.9, "PBE0-D3(BJ)": 5.6, "r²SCAN-D4": 6.4, "LC-ωPBE-D3(BJ)": 5.0, "CCSD(T)": 5.5, "ωB97M-V in C-PCM": 5.8}}], "another_path": {"mechanism": "associative: the centre takes a new group, and the bond breaks afterwards", "points": ["the reactants' complex", {"point": "saddle 3", "what": "Between the two ends of its descents, Si2–O10 forms.", "unstable_mode_per_cm": "47i", "that_mode_mostly_changes": ["Si2–O10"], "free_energy_at_25_C_kJ_per_mol": {"ωB97M-V": 38.7, "PBE0-D3(BJ)": 42.2, "r²SCAN-D4": 34.5, "LC-ωPBE-D3(BJ)": 46.9, "CCSD(T)": 42.8, "ωB97M-V in C-PCM": 34.3}, "energy_without_thermal_terms_by_ωB97M-V_kJ_per_mol": -25.7, "centre": "Si2", "centre's_charge": 1.92, "centre's_neighbours": [{"atoms": "Si2–N6", "group": "NH(Si), which leaves", "length_ang": 1.694, "bond_order": 0.83, "charge": -1.22, "hydrogen_bonds_accepted": 0}, {"atoms": "Si2–F1", "group": "F", "length_ang": 1.611, "bond_order": 0.63, "charge": -0.58, "hydrogen_bonds_accepted": 0, "angle_from_the_leaving_atom": 121}, {"atoms": "Si2–F3", "group": "F", "length_ang": 1.611, "bond_order": 0.62, "charge": -0.58, "hydrogen_bonds_accepted": 0, "angle_from_the_leaving_atom": 121}, {"atoms": "Si2–N4", "group": "NH(Si)", "length_ang": 1.715, "bond_order": 0.77, "charge": -1.22, "hydrogen_bonds_accepted": 0, "angle_from_the_leaving_atom": 88}, {"atoms": "Si2–O10", "group": "OH₂", "length_ang": 2.804, "bond_order": 0.09, "charge": -0.82, "hydrogen_bonds_accepted": 0, "angle_from_the_leaving_atom": 81}]}, {"point": "intermediate 2", "what": "an adduct", "molecules": "Si₂H₆N₂OF₂ + OH⁻ + 2 H₂O", "free_energy_at_25_C_kJ_per_mol": {"ωB97M-V": 28.7, "PBE0-D3(BJ)": 26.9, "r²SCAN-D4": 17.4, "LC-ωPBE-D3(BJ)": 31.4, "CCSD(T)": 34.0, "ωB97M-V in C-PCM": 22.9}, "energy_without_thermal_terms_by_ωB97M-V_kJ_per_mol": -38.2, "centre": "Si2", "centre's_charge": 1.88, "centre's_neighbours": [{"atoms": "Si2–N6", "group": "NH(Si), which leaves", "length_ang": 1.739, "bond_order": 0.77, "charge": -1.21, "hydrogen_bonds_accepted": 0}, {"atoms": "Si2–F1", "group": "F", "length_ang": 1.649, "bond_order": 0.57, "charge": -0.61, "hydrogen_bonds_accepted": 0, "angle_from_the_leaving_atom": 129}, {"atoms": "Si2–F3", "group": "F", "length_ang": 1.651, "bond_order": 0.57, "charge": -0.61, "hydrogen_bonds_accepted": 0, "angle_from_the_leaving_atom": 125}, {"atoms": "Si2–N4", "group": "NH(Si)", "length_ang": 1.792, "bond_order": 0.66, "charge": -1.22, "hydrogen_bonds_accepted": 0, "angle_from_the_leaving_atom": 83}, {"atoms": "Si2–O10", "group": "OH₂", "length_ang": 1.882, "bond_order": 0.43, "charge": -0.73, "hydrogen_bonds_accepted": 0, "angle_from_the_leaving_atom": 89}]}, {"point": "saddle 4", "what": "Between the two ends of its descents, H17 moves from O8 to O7 and H20 moves from O10 to O8.", "unstable_mode_per_cm": "521i", "that_mode_mostly_changes": ["O7–H17", "O8–H17"], "free_energy_at_25_C_kJ_per_mol": {"ωB97M-V": 24.4, "PBE0-D3(BJ)": 21.1, "r²SCAN-D4": 10.4, "LC-ωPBE-D3(BJ)": 25.9, "CCSD(T)": 30.6, "ωB97M-V in C-PCM": 17.6}, "energy_without_thermal_terms_by_ωB97M-V_kJ_per_mol": -36.8, "note": "By ωB97M-V, with the thermal terms, it lies under a neighbouring minimum, and so is no barrier from that side.", "centre": "Si2", "centre's_charge": 1.87, "centre's_neighbours": [{"atoms": "Si2–N6", "group": "NH(Si), which leaves", "length_ang": 1.74, "bond_order": 0.76, "charge": -1.21, "hydrogen_bonds_accepted": 0}, {"atoms": "Si2–F1", "group": "F", "length_ang": 1.652, "bond_order": 0.57, "charge": -0.61, "hydrogen_bonds_accepted": 0, "angle_from_the_leaving_atom": 129}, {"atoms": "Si2–F3", "group": "F", "length_ang": 1.653, "bond_order": 0.57, "charge": -0.61, "hydrogen_bonds_accepted": 0, "angle_from_the_leaving_atom": 125}, {"atoms": "Si2–N4", "group": "NH(Si)", "length_ang": 1.795, "bond_order": 0.66, "charge": -1.22, "hydrogen_bonds_accepted": 0, "angle_from_the_leaving_atom": 83}, {"atoms": "Si2–O10", "group": "OH₂", "length_ang": 1.869, "bond_order": 0.44, "charge": -0.74, "hydrogen_bonds_accepted": 0, "angle_from_the_leaving_atom": 89}], "other_changing_bonds": [{"atoms": "O7–H17", "length_ang": 1.309, "bond_order": 0.36}, {"atoms": "O8–H17", "length_ang": 1.137, "bond_order": 0.51}, {"atoms": "O8–H20", "length_ang": 1.478, "bond_order": 0.23}, {"atoms": "O10–H20", "length_ang": 1.048, "bond_order": 0.61}]}, "intermediate 1", "saddle 2", "the products' complex"], "barrier_at_25_C_kJ_per_mol": {"ωB97M-V": 38.7, "PBE0-D3(BJ)": 42.2, "r²SCAN-D4": 34.5, "LC-ωPBE-D3(BJ)": 46.9, "CCSD(T)": 42.8, "ωB97M-V in C-PCM": 37.9}}, "net_reaction": {"about": "That bond's reaction with the neutral reagent, between separate molecules in the continuum with no explicit water, each at 1 mol/L but for water, which is pure. Against eight measured equilibria, ωB97M-V's net reactions are 28 kJ/mol (109%) too favourable for the four in which HF replaces a borate's OH, and 6 (47%) off on average for the rest.", "smiles": "F[Si]1(F)N[SiH2]N1 + O >> N[SiH2]N[Si](O)(F)F", "free_energy_at_25_C_kJ_per_mol": {"ωB97M-V": -97.2, "PBE0-D3(BJ)": -97.6, "r²SCAN-D4": -105.7, "LC-ωPBE-D3(BJ)": -94.6, "CCSD(T)": -97.1, "ωB97M-V in C-PCM": -100.3}, "energy_without_thermal_terms_by_ωB97M-V_kJ_per_mol": -133.8}, "other_saddles_or_held_points": {"about": "These are the structures' own B3LYP-D4 energies, with no thermal terms, above the reactants' complex. None is on the paths above.", "list": [{"between": ["the products' complex", "an adduct"], "is_a_saddle": true, "energy_kJ_per_mol": -96.6, "changing_bonds_ang": ["Si–N 2.26", "O–H 1.06", "O–H 1.45"]}, {"between": ["intermediate 1", "an adduct"], "is_a_saddle": true, "energy_kJ_per_mol": -82.6, "changing_bonds_ang": ["N–H 1.23", "O–H 1.30"]}]}, "starts_in_the_search": 8344, "series": ["SiF₂ in a ring of NH and SiH₂, in which what changes is the ring's size", "SiF₂–NH in the ring SiF₂NH(SiH₂NH) with each etchant"], "structures_ang": {"the separate cluster": ["F 0.616 1.987 1.460", "Si 0.339 1.139 0.123", "F 0.647 2.247 -0.998", "N 1.138 -0.347 -0.027", "Si -0.368 -1.236 -0.133", "N -1.144 0.328 0.023", "H 2.111 -0.633 -0.057", "H -0.621 -2.175 0.982", "H -0.601 -1.925 -1.422", "H -2.117 0.614 0.051"], "the reactants' complex": ["F 0.015 1.584 -2.068", "Si -0.568 0.100 -1.882", "F -2.148 0.389 -1.856", "N 0.056 -0.838 -0.611", "Si 0.595 -2.088 -1.720", "N -0.014 -1.053 -2.995", "O -1.527 2.317 0.880", "O 2.337 0.783 0.656", "O 0.448 1.467 2.359", "O -0.534 -0.923 2.282", "H -0.205 -0.904 0.383", "H -0.097 -3.387 -1.567", "H 2.058 -2.309 -1.753", "H 0.089 -1.073 -4.004", "H -2.147 1.574 0.871", "H 1.681 1.093 1.358", "H 1.787 0.207 0.094", "H -0.771 2.015 1.486", "H 0.595 1.877 3.223", "H -1.481 -0.854 2.470", "H -0.169 0.025 2.394"], "saddle 1": ["F -0.043 1.615 -1.999", "Si -0.651 0.141 -1.804", "F -2.232 0.411 -1.891", "N -0.055 -0.838 -0.548", "Si 0.499 -2.067 -1.672", "N -0.068 -0.999 -2.930", "O -1.447 1.856 0.635", "O 2.318 0.674 0.721", "O 0.422 1.384 2.397", "O -0.537 -1.021 2.407", "H -0.298 -0.907 0.446", "H -0.205 -3.366 -1.565", "H 1.960 -2.306 -1.667", "H 0.039 -1.003 -3.938", "H -0.726 1.754 1.339", "H 1.671 1.002 1.422", "H 1.742 0.136 0.148", "H -1.228 2.673 0.167", "H 0.503 1.889 3.218", "H -1.480 -0.961 2.618", "H -0.183 -0.068 2.493"], "intermediate 1": ["F -2.659 -1.609 1.291", "Si -1.308 -1.382 0.347", "F -1.598 -2.905 -0.378", "N -1.331 -0.561 -1.217", "Si -1.446 1.057 -0.618", "N -1.113 0.409 0.949", "O 0.082 -1.984 1.066", "O 1.437 0.535 1.754", "O 2.825 1.118 -0.502", "O 1.490 -0.721 -2.146", "H -1.609 -0.974 -2.103", "H -2.771 1.716 -0.782", "H -0.425 1.992 -1.162", "H -1.639 0.715 1.767", "H 0.618 -1.309 1.515", "H 1.522 1.049 2.571", "H 0.459 0.614 1.469", "H 2.350 0.977 0.358", "H 2.590 2.019 -0.770", "H 0.564 -0.691 -1.823", "H 1.963 -0.064 -1.587"], "saddle 2": ["F 0.331 -1.057 -3.013", "Si -0.312 -1.099 -1.443", "F -0.886 -2.629 -1.697", "N -1.312 0.307 -1.688", "Si -2.174 0.337 -0.205", "N -1.212 -1.032 0.310", "O 2.289 1.570 -0.869", "O 1.303 1.985 1.734", "O 1.222 -1.073 -0.777", "O 0.701 -0.591 1.853", "H -1.321 0.908 -2.507", "H -3.631 0.057 -0.280", "H -1.985 1.556 0.621", "H -1.708 -1.880 0.593", "H 1.983 1.803 0.037", "H 1.090 1.016 1.883", "H 1.997 2.195 2.375", "H 1.990 0.642 -0.968", "H 1.231 -1.036 0.210", "H 0.707 -1.172 2.627", "H -0.303 -0.807 1.203"], "the products' complex": ["F 1.318 0.690 -1.358", "Si 0.249 -0.670 -1.583", "F -0.782 -2.033 -1.800", "N -0.984 0.202 -0.730", "Si -0.839 1.760 -0.022", "N 0.377 1.879 1.231", "O 1.189 -0.727 1.925", "O -1.325 -1.836 2.214", "O 0.429 -0.568 -3.254", "O 1.373 -1.618 -0.737", "H -1.867 -0.283 -0.584", "H -0.589 2.803 -1.050", "H -2.135 2.049 0.648", "H 1.285 2.242 0.939", "H 0.902 0.210 1.741", "H -0.418 -1.448 2.138", "H 0.087 2.381 2.072", "H 1.010 0.158 -3.521", "H 1.110 -2.549 -0.693", "H 1.374 -1.083 1.028", "H -1.764 -1.557 1.397"], "saddle 3": ["F 2.669 -0.233 0.986", "Si 1.218 -0.880 1.250", "F 0.804 -0.264 2.679", "N 1.289 -2.593 1.292", "Si 0.123 -2.747 0.009", "N 0.080 -1.002 0.000", "O -1.473 0.895 -1.544", "O -2.038 1.881 0.752", "O 0.839 1.894 -2.000", "O 0.776 1.854 0.810", "H 1.825 -3.264 1.830", "H 0.625 -3.376 -1.237", "H -1.153 -3.408 0.379", "H -0.475 -0.337 -0.555", "H -2.140 0.792 -2.236", "H -1.909 1.474 -0.185", "H -2.390 1.162 1.296", "H -0.118 1.523 -1.917", "H 0.740 2.789 -2.356", "H -0.201 1.906 0.908", "H 0.910 1.935 -0.162"], "intermediate 2": ["F 1.039 0.002 -2.295", "Si 0.222 -0.854 -1.145", "F 1.336 -1.197 0.025", "N 0.213 -2.443 -1.973", "Si -1.467 -2.700 -1.788", "N -1.485 -1.152 -1.010", "O 0.983 2.340 2.764", "O -0.950 0.851 2.104", "O 2.000 2.223 0.446", "O -0.041 0.814 -0.314", "H 0.981 -3.035 -2.264", "H -2.285 -2.786 -3.030", "H -1.885 -3.848 -0.935", "H -2.226 -0.549 -0.671", "H 1.548 1.922 3.429", "H -1.768 1.352 2.235", "H -0.170 1.469 2.447", "H 1.636 2.307 1.426", "H 2.032 3.125 0.094", "H -0.503 0.787 0.595", "H 0.790 1.375 -0.141"], "saddle 4": ["F 1.029 0.007 -2.296", "Si 0.216 -0.841 -1.135", "F 1.338 -1.184 0.030", "N 0.211 -2.435 -1.961", "Si -1.466 -2.702 -1.770", "N -1.491 -1.153 -0.995", "O 0.928 2.276 2.778", "O -0.919 0.850 2.052", "O 2.023 2.261 0.433", "O -0.052 0.816 -0.312", "H 0.982 -3.019 -2.262", "H -2.288 -2.796 -3.010", "H -1.875 -3.850 -0.913", "H -2.233 -0.555 -0.649", "H 1.452 1.811 3.445", "H -1.743 1.347 2.158", "H -0.081 1.511 2.444", "H 1.656 2.311 1.390", "H 2.039 3.173 0.109", "H -0.497 0.795 0.636", "H 0.771 1.377 -0.170"]}, "run_times": ["search by a learned potential (OrbMol-v2) plus a model of solvation, 3 runs (11 to 21 atoms): 61 to 1,048 s each on 16 vCPUs (AMD EPYC).", "convergence of saddles, with the descents to their ends, by B3LYP-D4 in C-PCM water, in PySCF, 6 runs (21 atoms): 246 to 726 s each on 8 vCPUs (AMD EPYC).", "relaxation of the lowest candidates by B3LYP-D4 in C-PCM water, in PySCF, 5 runs (21 atoms): 34 to 322 s each on 8 vCPUs (AMD EPYC, Intel Xeon).", "vibrations by B3LYP-D4 in C-PCM water, in PySCF, 9 runs (13 to 21 atoms): 99 to 685 s each on 16 vCPUs (AMD EPYC, Intel Xeon).", "def2-TZVPD single points in PySCF, in four functionals in SMD water, and in ωB97M-V also in C-PCM and a vacuum, 14 runs (3 to 21 atoms): 18 to 887 s each on 4 vCPUs (AMD EPYC, Intel Xeon).", "search by a learned potential (OrbMol-v2) plus a model of solvation, 2 runs (3 to 10 atoms): 10 to 167 s each on 4 vCPUs (AMD EPYC).", "relaxation of the lowest candidates by B3LYP-D4 in C-PCM water, in PySCF, 4 runs (3 to 13 atoms): 16 to 108 s each on 4 vCPUs (AMD EPYC, Intel Xeon).", "vibrations by B3LYP-D4 in C-PCM water, in PySCF, 3 runs (3 to 11 atoms): 7 to 155 s each on 4 vCPUs (AMD EPYC)."]}